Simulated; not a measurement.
{"formula": "CsH", "space_group": "Cmcm", "property": "effective masses", "method": {"name": "r²SCAN+rVV10 without spin–orbit coupling or phonons, as the bare bands' conductivity masses, averaged over each edge's carriers at 300 K", "program": "The DFT code and BoltzTraP2 26.3.1", "known_error": "In our tests against HSE06 with spin–orbit coupling, r²SCAN's mean masses were 8% off for the electrons of 12 semiconductors and 13% off for the holes of nine, which were mostly too light."}, "notes": ["A carrier's mass is the harmonic mean over directions.", "The distance to the next band is the least at one k-point, among the states within 0.1 eV of the edge.", "Coordinates of k are in the reciprocal axes of the conventional cell.", "The remaining notes are on the crystal's structure and ground state.", "The gap in r²SCAN+rVV10 is typically 20 to 30% too narrow, by our tests."], "caution": "The crystal's structure or ground state is in some doubt; see the notes after the results.", "values": {"electron_mass_mₑ": 0.45, "electron_masses_by_direction_mₑ": {"along b": 0.38, "along a": 0.42, "along c": 0.59}, "electron_density_of_states_mass_mₑ": 0.71, "effective_density_of_conduction_states_at_300_K_per_cm3": 1.5e+19, "conduction_bottom_at": "near k = (0.44, 0, 0)", "distance_to_the_next_conduction_band_eV": 0.67, "hole_mass_mₑ": 0.91, "hole_masses_by_direction_mₑ": {"along c": 0.63, "along b": 1.0, "along a": 1.4}, "hole_density_of_states_mass_mₑ": 1.7, "effective_density_of_valence_states_at_300_K_per_cm3": 5.6e+19, "valence_top_at": "near k = (0, 1, 0.43)", "distance_to_the_next_valence_band_eV": 0.0}, "structure": {"cell": {"a": 3.911, "b": 11.507, "c": 5.014}, "sites": [["Cs", "4c", 0, 0.1208, 0.25], ["H", "4c", 0, 0.3891, 0.25]], "relaxed_in": "r²SCAN+rVV10", "starting_structure": "a calculated one from the Materials Cloud three-dimensional crystals database, as copied in the data set Massive Atomic Diversity"}, "ground_state": {"method": "r²SCAN+rVV10", "program": "dft", "energy_above_hull_meV_per_atom": 16, "magnetic_order": "none"}, "notes_on_the_results": {"notes": ["The remaining notes are on the crystal's structure and ground state.", "The crystal lies 16 meV per atom above another structure of this formula, one from the Materials Project in space group Pm-3m.", "Another structure of this formula, a measured one (COD 9008622) in space group Fm-3m, lies 9 meV per atom below the crystal."]}, "run_times": {"this_property": ["r²SCAN+rVV10 single point with band energies, 7 runs (4 atoms, 72 k-points): from 5 s (bands at 1 k-point) to 14 s (bands at 271 k-points) on 4 vCPUs (AMD EPYC), summing to 66 s.", "BoltzTraP2, band interpolation and Boltzmann transport (4 atoms, 4 bands, 647 irreducible k-points): 31 s on 4 vCPUs (Intel Xeon).", "Together these used 6.5 vCPU-minutes."]}}